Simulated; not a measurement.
{"formula": "C10H14CuN4O12", "space_group": "P-1", "property": "magnetic ground state among collinear orders", "method": {"name": "r²SCAN+rVV10", "program": "dft", "known_error": "On insulators without a U in our tests, it told rightly whether a magnet has a net moment or is an antiferromagnet in 124 of 135, missed measured ordered moments by 0.4 μB on average, and gave an order to 9 of 22 that really have none. Its competing phases and elements may have used any of our builds. Put on one zero, their energies agreed within 0.13 meV per atom in nine of ten, but about one magnetic run in fifty ended in another state."}, "notes": ["The moments are spins alone, and a site's is that within a sphere whose radius is about 0.4 of its atom's shortest bond.", "A label such as O5 counts that element's sites, in the structure's order.", "r²SCAN binds monovalent Cu in oxides too weakly against divalent Cu and the metal, by about 0.1 eV for each Cu atom in our test against measurement. So it makes Cu₂O unstable against CuO and Cu, though the real one is stable.", "Without a U, the gap in r²SCAN+rVV10 of a compound with moments on an open d shell can be several times too narrow."], "caution": "Some of these results are doubtful; see the notes after them.", "values": {"magnetic_order": "ferromagnetic", "kind_of_order_is_decided_in_this_method": false, "net_moment_μB_per_formula_unit": 1.0, "magnetisation_T": 0.032, "site_moments_μB": {"Cu": 0.69, "O5": 0.06, "N1": 0.04}, "list_of_orders": [{"order": "spins opposed in all of the Cu–Cu pairs at 4.95 Å, none at 6.24 Å and none at 13.26 Å", "energy_meV_per_magnetic_atom": -0.1}, {"order": "spins opposed in all of the Cu–Cu pairs at 4.95 Å, none at 6.24 Å and all at 13.26 Å", "energy_meV_per_magnetic_atom": -0.1}, {"order": "spins opposed in all of the Cu–Cu pairs at 4.95 Å, all at 6.24 Å and all at 13.26 Å", "energy_meV_per_magnetic_atom": -0.1}, {"order": "spins opposed in all of the Cu–Cu pairs at 4.95 Å, all at 6.24 Å and none at 13.26 Å", "energy_meV_per_magnetic_atom": -0.1}, {"order": "parallel spins", "energy_meV_per_magnetic_atom": 0}]}, "structure": {"cell": {"a": 4.953, "b": 6.28, "c": 13.725, "alpha": 93.43, "beta": 105.84, "gamma": 113.66}, "sites": [["Cu", "1a", 0, 0, 0], ["C", "2i", 0.0674, 0.8761, 0.1925], ["C", "2i", 0.1527, 0.794, 0.6199], ["C", "2i", 0.2536, 0.92, 0.295], ["C", "2i", 0.269, 0.2583, 0.8657], ["C", "2i", 0.4527, 0.9212, 0.7029], ["O", "2i", 0.0774, 0.6838, 0.9103], ["O", "2i", 0.0768, 0.3368, 0.3595], ["O", "2i", 0.1636, 0.836, 0.5291], ["O", "2i", 0.3296, 0.4024, 0.6177], ["O", "2i", 0.3467, 0.233, 0.9599], ["O", "2i", 0.4564, 0.3815, 0.8243], ["N", "2i", 0.2411, -0.001, 0.137], ["N", "2i", 0.4716, 0.8797, 0.7994], ["H", "2i", 0.0497, 0.2606, 0.5271], ["H", "2i", 0.131, 0.4499, 0.1132], ["H", "2i", 0.1921, 0.8501, 0.3595], ["H", "2i", 0.2258, 0.6507, 0.9626], ["H", "2i", 0.2941, 0.7785, 0.8268], ["H", "2i", 0.3644, 0.3866, 0.6901], ["H", "2i", 0.4643, 0.5142, 0.389]], "relaxed_in": "r²SCAN+rVV10", "starting_structure": "a measured one from the Crystallography Open Database"}, "ground_state": {"method": "r²SCAN+rVV10", "program": "dft", "energy_above_hull_meV_per_atom": 147}, "notes_on_the_results": {"notes": ["By their coarse meshes of k-points, the list's energies can be several meV off.", "The lowest orders that were compared lie within 1 meV per magnetic atom of each other, so in this method the crystal would order only below about 10 K, if at all, unless other pairs of spins couple more strongly.", "Its volume ends 8% smaller than in the measured structure from which it began. The calculation leaves out thermal and zero-point expansion.", "The magnetic order is undecided, since the lowest states are too close to rank with confidence. One of them has opposed spins and no net moment, and the values are for another.", "No state is clearly lower than this one, of those found from 13 collinear starts. The list's distances and energies, per Cu, are from rougher runs with fewer k-points, on the structure relaxed from parallel spins. With the full k-points, and relaxed only where that promised a gain, the best other state lies 0.1 meV per Cu lower. That is so slight that parallel spins are shown by convention. The gap depends on the order: in r²SCAN+rVV10 and on the same k-points, another state, with opposed spins and no net moment, has a gap that is 0.06 eV wider. The list leaves out further states, from 0.0 up."]}}